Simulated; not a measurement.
{"formula": "Na2AmCl6", "space_group": "P4_2/mnm", "property": "refractive index and optical absorption", "method": {"name": "r²SCAN+rVV10 by independent particles, moved to HSE06's gap, without excitons, local fields, phonons or spin–orbit coupling", "program": "dft", "known_error": "We have no test on magnets, and in our tests on 54 other crystals with direct gaps over 1.2 eV, it missed the refractive index measured below the gap by 3% on average."}, "notes": ["Spin–orbit coupling, which is left out, splits a partly filled f shell, and may change the gap and this spectrum markedly.", "The onsets share the error of HSE06's gap. We have no test on such magnets, and in our tests on four magnetic dioxides of actinides HSE06 missed the measured gap by 0.3 eV on average.", "The remaining notes are on the crystal's structure and ground state.", "Nearly all the compounds of Am from which the hull is built are copies of like elements' compounds, so a missing competing phase is likelier than usual.", "A partly filled 5f shell has several states in r²SCAN, and a calculation can end in one that is up to 0.1 eV per atom above the lowest, with another gap and another ranking of the magnetic orders. In our tests against measurement, r²SCAN bound trivalent americium too weakly, by about 0.8 eV for each Am atom, and tetravalent by 0.4. So it can make americium divalent where it really isn't.", "r²SCAN puts the filled 5f levels of americium too high and the empty ones too low, so the real gap may be much wider than r²SCAN's, as it was by 1.5 to 2 eV in our tests of three dioxides.", "With spin–orbit coupling a gap in r²SCAN+rVV10 is usually too narrow, so it needn't be nearer the real one than the gap without.", "r²SCAN+rVV10 can choose the wrong magnetic order, or give one to a crystal that really has none."], "caution": "Some of these results are doubtful; see the notes after them.", "structure": {"cell": {"a": 6.281, "c": 12.454}, "sites": [["Na", "4e", 0, 0, 0.3332], ["Am", "2a", 0, 0, 0], ["Cl", "4f", 0.2912, 0.2912, 0], ["Cl", "8j", 0.3083, 0.3083, 0.3406]], "relaxed_in": "r²SCAN+rVV10", "starting_structure": "a guess, made by putting other elements into another crystal's structure, with its cell estimated from like compounds, by learned potentials and a fit to DFT's volumes"}, "values": {"refractive_index_at_long_wavelengths": 1.82, "electronic_permittivity": 3.31, "refractive_index_at_589_nm": 1.92, "refractive_index_at_589_nm_by_polarisation": {"across c": 1.86, "along c": 2.03}, "birefringence_at_long_wavelengths": 0.068, "birefringence_at_589_nm": 0.183, "abbe_number": null, "onset_of_direct_absorption_at_1_per_μm_eV": 1.93, "onset_above_band_gap_eV": 0.04, "onset_of_direct_absorption_at_10_per_μm_eV": 2.56, "direct_absorption_at_589_nm_per_μm": 2.4, "efficiency_of_an_ideal_solar_cell_0.5_μm_thick_by_direct_absorption_percent": 21.5}, "ground_state": {"method": "r²SCAN+rVV10", "program": "dft", "energy_above_hull_meV_per_atom": 37, "magnetic_order": "antiferromagnetic"}, "notes_on_the_results": {"notes": ["Every transition is moved up by 1.18 eV, which makes the least direct gap 1.90 eV, as in HSE06. That is also its band gap, to within 0.02 eV.", "The transition across r²SCAN+rVV10's least direct gap is forbidden or nearly so: its Kane energy 2|p|²/m is under 0.01 eV. No transition at that point up to 3.0 eV higher has a mean Kane energy of 1 eV.", "Some polarisation reaches 1 per μm at 1.90 eV, and at 2.02 eV all of them do, a spread of 0.11 eV. By axis, it is first reached at 2.00 eV across c and 1.90 eV along c.", "Up to 9 eV, the mean ε₂, smoothed by 0.1 eV, has 5 peaks, of which the lowest in energy and the most prominent are 1.4 at 2.6 eV, 2.0 at 4.5 eV, 2.7 at 7.1 eV and 2.6 at 8.7 eV.", "Light of 589 nm lies above the direct gap, so the index there is the real part of a complex one, which we haven't tested and which can change fast with the wavelength. The mean index rises by 0.2627 from 656 to 486 nm, for an Abbe number of 3.5, which doesn't count, since the crystal absorbs at or near those wavelengths.", "Sunlight (AM1.5G) offers 17.2 mA/cm² above the band gap of 1.89 eV, of which a film 500 nm thick on a mirror, with no reflection at its front, absorbs 14.7. With only the radiative loss of a perfect absorber with that gap, a film's efficiency would be 21.5%. That is as uncertain as the absorption near the edge.", "The shift exceeds the gap that it corrects, so the strength of the absorption near the edge is uncertain. Where that absorption is strong, the index is uncertain too, even at long wavelengths. In a magnet one shift for all transitions is crude, and those within an ion's own shell, which colour many such crystals, are missing. With Am, spin–orbit coupling could lower the edge by anything from almost nothing to about 1.2 eV, and no value from this spectrum is corrected for that. If p, d or f levels of Am form a band edge, spin–orbit coupling mixes them, which can brighten a weak or forbidden transition, though not one that parity forbids, and can shrink the spread between polarisations. r²SCAN+rVV10 misplaces the f levels of Am, so the transitions from or to them are unreliable.", "The order of its spins splits polarisations that the given structure makes alike, so the spread of the onsets is unsure, and the birefringence may owe something to that order.", "The remaining notes are on the crystal's structure and ground state.", "The ground state's moments on americium are the spins alone, without the orbital moments that spin–orbit coupling brings. The real moments on americium, and their order, may be quite different, or they may vanish.", "The ground state's band edges weren't searched for again with spin–orbit coupling, so its gap with that may be too wide."]}, "run_times": {"this_property": ["HSE06 single point with band energies, 2 runs (36 atoms, 4 k-points, bands at 6 k-points, spin-polarised): 10 to 12 min each on 32 vCPUs (Intel Xeon).", "PBEsol+U single point, 2 runs (36 atoms, 4 k-points, spin-polarised): 87 s to 3.0 min each on 4 vCPUs (Intel Xeon).", "PBEsol+U single point (36 atoms, 4 k-points, spin-polarised): 46 s on 16 vCPUs (AMD EPYC).", "PBEsol+U search for the lowest filling of the orbitals (36 atoms, 4 k-points, spin-polarised, light settings): 9.2 min on 4 vCPUs (Intel Xeon).", "r²SCAN+rVV10 single point with independent-particle optics, 2 runs (36 atoms, 54 k-points, spin-polarised): 1.9 min (1 k-point for the optics, 103 empty bands) and 85 min (223 empty bands, k·p interpolation between the k-points) on 16 vCPUs.", "Together these used 36 vCPU-hours."]}}